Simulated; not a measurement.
{"formula": "LaCu2O4", "space_group": "C2/c", "property": "magnetic ground state among collinear orders", "method": {"name": "r²SCAN", "program": "dft", "known_error": "On insulators without a U in our tests, it told rightly whether a magnet has a net moment or is an antiferromagnet in 124 of 135, missed measured ordered moments by 0.4 μB on average, and gave an order to 9 of 22 that really have none. Its competing phases and elements may have used one too. Put on one zero, their energies agreed within 0.13 meV per atom in nine of ten, but about one magnetic run in fifty ended in another state."}, "notes": ["The moments are spins alone, and a site's is that within a sphere whose radius is about 0.4 of its atom's shortest bond.", "A label such as Cu1 counts that element's sites, in the structure's order."], "caution": "Some of these results are doubtful; see the notes after them.", "structure": {"cell": {"a": 8.201, "b": 9.746, "c": 5.843, "beta": 133.87}, "sites": [["La", "4e", 0, 0.3754, 0.25], ["Cu", "4a", 0, 0, 0], ["Cu", "4c", 0.25, 0.25, 0], ["O", "8f", 0.1504, 0.1757, 0.1761], ["O", "8f", 0.2261, 0.4221, 0.1117]], "relaxed_in": "r²SCAN", "starting_structure": "a calculated one from the Materials Project"}, "values": {"magnetic_order": "antiferromagnetic", "kind_of_order_is_decided_in_this_method": false, "net_moment_μB_per_formula_unit": 0.0, "site_moments_μB": {"Cu1": [0.56, -0.56], "O1": [0.07, -0.07], "O2": [0.07, -0.07]}, "list_of_orders": [{"order": "the ground state's order (spins opposed in all of the Cu1–Cu1 pairs at 2.92 Å, all at 5.70 Å and none at 5.91 Å)", "energy_meV_per_magnetic_atom": -0.5}, {"order": "parallel spins", "energy_meV_per_magnetic_atom": 0}, {"order": "spins opposed in all of the Cu1–Cu1 pairs at 2.92 Å, half at 5.70 Å and all at 5.91 Å", "energy_meV_per_magnetic_atom": 1.3}, {"order": "spins opposed in half of the Cu1–Cu1 pairs at 2.92 Å, none at 5.70 Å and none at 5.91 Å", "energy_meV_per_magnetic_atom": 1.6}]}, "ground_state": {"method": "r²SCAN", "program": "dft", "energy_above_hull_meV_per_atom": 0}, "notes_on_the_results": {"notes": ["By their coarse meshes of k-points, the list's energies can be several meV off.", "The magnetic order is undecided, since the lowest states are too close to rank with confidence. One of them has a net moment of 1.0 μB per formula unit, and the values are for another. Spins are opposed in all of the Cu1–Cu1 pairs at 2.92 Å. The spins form alternating (1 1 −1) layers, 2.5 Å apart.", "This is the lowest state found from 15 collinear starts. The list's distances and energies, per magnetic atom, are from rougher runs with fewer k-points, on the structure relaxed from parallel spins. With the two compared states relaxed and with the full k-points, this state lies 0.5 meV per magnetic atom below parallel spins. The list leaves out further states, from +2.4 up. In the list, the state at 0 is a metal. The atoms that count as magnetic here are half of the Cu.", "Without a U, the gap in r²SCAN of a compound with moments on an open d shell can be several times too narrow."]}}